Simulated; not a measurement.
{"material": "amorphous Tm₀.₉Y₀.₁O₁.₅ on GaN", "family": "amorphous insulators on GaN and silicon carbide", "design": {"channel": "GaN", "host": "Tm", "guest": "Y", "share": 0.1, "nitrogen": 0}, "what": "one periodic stack of partly crystallised Tm₀.₉Y₀.₁O₁.₅ and GaN(0001), with two interfaces", "formula": "Ga120Tm36Y4H18N120O69", "method": "Quenched from the melt with the learned potential PET-MAD, and partly relaxed in r²SCAN (our DFT code) with the channel's inner planes held. The barriers use this stack's line-up, HSE06 edges for the channel, and dielectric-dependent PBE0 edges for the vibrating glass. The channel is two mirrored halves, whose backs are capped with hydrogen and face each other across a gap.", "check_against_measurements": {"summary": "Barriers for holes were compared with 18 photoemission values from three groups, mostly of simple oxides on GaN. A change of insulator within one group's values was 0.63 eV off, against 1.03 eV for predicting no change, but among the metal oxides alone it was hardly better than predicting no change. Barriers for electrons failed the same check (1.6 eV off, no better than no change), and oxynitrides, the interface's own dipole and the other properties are unchecked.", "properties": {"barrier for holes": {"bar": "missed, with an error in a change of 0.63 eV, where 0.5 was allowed and predicting no change gives 1.03", "least_change_taken_as_resolved": "0.65 eV"}}, "failed": {"barrier for electrons": "an error in a change of 1.63 eV, against a bar of 0.50 and 1.60 for predicting no change"}}, "known_limit": "Against 12 measured cases on GaN and SiC, ten of this method's conduction edges were within about 0.8 eV, as often high as low. MgO's was about 3 eV too low, and that of an oxide of Al and Ti 1.5 eV too high. So a change in the barrier for electrons between insulators was no better than predicting none. Where our DFT code holds a lanthanide's 4f shell in the core, it uses pslibrary's PAW files with an added f projector. That projector was set by agreement with VASP, so a repeat in VASP isn't wholly independent.", "caveats": ["The learned potential treated Tm as Lu. DFT has Tm with its 4f shell in the core, so the edges leave out any 4f levels.", "By our own rule, a cell is partly crystallised if its cations' strongest Bragg peak is over half a perfect crystal's. Glassy ones have 0.15 to 0.4 of it, and some lie between.", "The hybrid's gaps of these glasses can miss those of real films by about 2 eV either way. Silica's is 9.9 eV against a measured 8.9 (Afanas'ev and Stesmans, 2000), and MgO's barriers on GaN are 2.3 eV for holes and 0.1 for electrons, against a measured 1.2 and 2.8 (Supardan and colleagues, 2019)."], "quench_ps": 13.8, "partly_crystallised": true, "strongest_bragg_peak_of_the_cations": 0.607, "barriers_ev": {"electrons": 1.789, "holes": 0.871}, "r2scan_gap_at_one_k_point_ev": 2.174, "largest_force_left_ev_angstrom": 0.06, "structure_from_learned_potential": {"lattice_angstrom": [[9.567, 5.524, 0.0], [-9.567, 5.524, 0.0], [0.0, 0.0, 45.004]], "sites_fractional": [["Ga", 0.9999, 0.4947, 0.6243], ["Ga", 0.1699, 0.8298, 0.6237], ["Ga", 0.9981, 0.9977, 0.6146], ["Ga", 0.1681, 0.3336, 0.624], ["Ga", 0.3385, 0.6639, 0.6239], ["Ga", 0.3279, 0.1604, 0.6249], ["Ga", 0.5098, 0.5013, 0.6252], ["Ga", 0.6742, 0.8292, 0.622], ["Ga", 0.5007, 0.9992, 0.6257], ["Ga", 0.6653, 0.3294, 0.6222], ["Ga", 0.8352, 0.6601, 0.6251], ["Ga", 0.8318, 0.1635, 0.6219], ["N", 0.168, 0.6618, 0.6098], ["N", 0.3348, 0.9974, 0.6098], ["N", 0.1663, 0.1659, 0.609], ["N", 0.3385, 0.4972, 0.6098], ["N", 0.505, 0.8338, 0.6107], ["N", 0.4953, 0.3282, 0.6099], ["N", 0.6729, 0.6634, 0.6085], ["N", 0.8338, 0.9994, 0.6066], ["N", 0.6645, 0.1621, 0.6088], ["N", 0.8354, 0.4961, 0.6091], ["N", 0.0011, 0.8304, 0.6098], ["N", 0.001, 0.3308, 0.6091], ["Ga", 0.1668, 0.6653, 0.5662], ["Ga", 0.3343, 0.0, 0.5662], ["Ga", 0.169, 0.169, 0.5649], ["Ga", 0.3348, 0.5001, 0.5663], ["Ga", 0.5003, 0.8339, 0.5664], ["Ga", 0.4992, 0.3332, 0.5663], ["Ga", 0.6672, 0.6654, 0.5656], ["Ga", 0.8317, 0.0001, 0.5638], ["Ga", 0.6656, 0.1657, 0.5656], ["Ga", 0.8338, 0.4994, 0.5659], ["Ga", 0.9998, 0.8304, 0.5651], ["Ga", 0.0004, 0.3336, 0.5658], ["N", 0.0, 0.5, 0.5515], ["N", 0.1667, 0.8333, 0.5515], ["N", 0.0, 0.0, 0.5515], ["N", 0.1667, 0.3333, 0.5515], ["N", 0.3333, 0.6667, 0.5515], ["N", 0.3333, 0.1667, 0.5515], ["N", 0.5, 0.5, 0.5515], ["N", 0.6667, 0.8333, 0.5515], ["N", 0.5, 0.0, 0.5515], ["N", 0.6667, 0.3333, 0.5515], ["N", 0.8333, 0.6667, 0.5515], ["N", 0.8333, 0.1667, 0.5515], ["Ga", 0.0, 0.5, 0.508], ["Ga", 0.1667, 0.8333, 0.508], ["Ga", 0.0, 0.0, 0.508], ["Ga", 0.1667, 0.3333, 0.508], ["Ga", 0.3333, 0.6667, 0.508], ["Ga", 0.3333, 0.1667, 0.508], ["Ga", 0.5, 0.5, 0.508], ["Ga", 0.6667, 0.8333, 0.508], ["Ga", 0.5, 0.0, 0.508], ["Ga", 0.6667, 0.3333, 0.508], ["Ga", 0.8333, 0.6667, 0.508], ["Ga", 0.8333, 0.1667, 0.508], ["N", 0.1667, 0.6667, 0.4938], ["N", 0.3333, 1.0, 0.4938], ["N", 0.1667, 0.1667, 0.4938], ["N", 0.3333, 0.5, 0.4938], ["N", 0.5, 0.8333, 0.4938], ["N", 0.5, 0.3333, 0.4938], ["N", 0.6667, 0.6667, 0.4938], ["N", 0.8333, 1.0, 0.4938], ["N", 0.6667, 0.1667, 0.4938], ["N", 0.8333, 0.5, 0.4938], ["N", 0.0, 0.8333, 0.4938], ["N", 1.0, 0.3333, 0.4938], ["Ga", 0.1667, 0.6667, 0.4503], ["Ga", 0.3333, 1.0, 0.4503], ["Ga", 0.1667, 0.1667, 0.4503], ["Ga", 0.3333, 0.5, 0.4503], ["Ga", 0.5, 0.8333, 0.4503], ["Ga", 0.5, 0.3333, 0.4503], ["Ga", 0.6667, 0.6667, 0.4503], ["Ga", 0.8333, 1.0, 0.4503], ["Ga", 0.6667, 0.1667, 0.4503], ["Ga", 0.8333, 0.5, 0.4503], ["Ga", 0.0, 0.8333, 0.4503], ["Ga", 1.0, 0.3333, 0.4503], ["N", 0.0, 0.5, 0.4361], ["N", 0.1667, 0.8333, 0.4361], ["N", 0.0, 0.0, 0.4361], ["N", 0.1667, 0.3333, 0.4361], ["N", 0.3333, 0.6667, 0.4361], ["N", 0.3333, 0.1667, 0.4361], ["N", 0.5, 0.5, 0.4361], ["N", 0.6667, 0.8333, 0.4361], ["N", 0.5, 0.0, 0.4361], ["N", 0.6667, 0.3333, 0.4361], ["N", 0.8333, 0.6667, 0.4361], ["N", 0.8333, 0.1667, 0.4361], ["Ga", 0.0, 0.5, 0.3926], ["Ga", 0.1667, 0.8333, 0.3926], ["Ga", 0.0, 0.0, 0.3926], ["Ga", 0.1667, 0.3333, 0.3926], ["Ga", 0.3333, 0.6667, 0.3926], ["Ga", 0.3333, 0.1667, 0.3926], ["Ga", 0.5, 0.5, 0.3926], ["Ga", 0.6667, 0.8333, 0.3926], ["Ga", 0.5, 0.0, 0.3926], ["Ga", 0.6667, 0.3333, 0.3926], ["Ga", 0.8333, 0.6667, 0.3926], ["Ga", 0.8333, 0.1667, 0.3926], ["N", 0.1667, 0.6667, 0.3784], ["N", 0.3333, 1.0, 0.3784], ["N", 0.1667, 0.1667, 0.3784], ["N", 0.3333, 0.5, 0.3784], ["N", 0.5, 0.8333, 0.3784], ["N", 0.5, 0.3333, 0.3784], ["N", 0.6667, 0.6667, 0.3784], ["N", 0.8333, 1.0, 0.3784], ["N", 0.6667, 0.1667, 0.3784], ["N", 0.8333, 0.5, 0.3784], ["N", 0.0, 0.8333, 0.3784], ["N", 1.0, 0.3333, 0.3784], ["H", 0.3333, 1.0, 0.3557], ["H", 0.1667, 0.1667, 0.3557], ["H", 0.3333, 0.5, 0.3557], ["H", 0.5, 0.8333, 0.3557], ["H", 0.6667, 0.6667, 0.3557], ["H", 0.6667, 0.1667, 0.3557], ["H", 0.8333, 0.5, 0.3557], ["H", 0.0, 0.8333, 0.3557], ["H", 1.0, 0.3333, 0.3557], ["Ga", 0.0012, 0.5042, 0.0022], ["Ga", 0.1682, 0.8359, 0.9978], ["Ga", 0.9978, 0.0057, 0.9988], ["Ga", 0.165, 0.337, 0.0008], ["Ga", 0.3359, 0.6731, 0.9996], ["Ga", 0.33, 0.1685, 0.0001], ["Ga", 0.4983, 0.5015, 0.0003], ["Ga", 0.6685, 0.8411, 0.9994], ["Ga", 0.4987, 0.0031, 0.9991], ["Ga", 0.6616, 0.3341, 0.0018], ["Ga", 0.833, 0.6694, 0.008], ["Ga", 0.8322, 0.1715, 1.0], ["N", 0.1687, 0.6724, 0.0143], ["N", 0.3322, 0.0024, 0.0137], ["N", 0.1643, 0.1693, 0.0143], ["N", 0.3324, 0.5045, 0.0142], ["N", 0.501, 0.8381, 0.014], ["N", 0.4958, 0.3353, 0.015], ["N", 0.6659, 0.671, 0.014], ["N", 0.8335, 0.0047, 0.0142], ["N", 0.6647, 0.1679, 0.0145], ["N", 0.8315, 0.5016, 0.0154], ["N", 0.0011, 0.8381, 0.0132], ["N", 0.9985, 0.3355, 0.015], ["Ga", 0.1679, 0.6682, 0.0576], ["Ga", 0.3337, 0.0004, 0.0572], ["Ga", 0.1667, 0.1672, 0.0576], ["Ga", 0.3328, 0.5007, 0.0576], ["Ga", 0.5, 0.8342, 0.0575], ["Ga", 0.4989, 0.3332, 0.058], ["Ga", 0.6646, 0.6673, 0.0585], ["Ga", 0.8336, 0.0008, 0.0575], ["Ga", 0.6663, 0.1658, 0.0578], ["Ga", 0.8331, 0.4985, 0.0591], ["Ga", 0.0029, 0.8364, 0.058], ["Ga", 0.9998, 0.3328, 0.0581], ["N", 0.0, 0.5, 0.0719], ["N", 0.1667, 0.8333, 0.0719], ["N", 0.0, 0.0, 0.0719], ["N", 0.1667, 0.3333, 0.0719], ["N", 0.3333, 0.6667, 0.0719], ["N", 0.3333, 0.1667, 0.0719], ["N", 0.5, 0.5, 0.0719], ["N", 0.6667, 0.8333, 0.0719], ["N", 0.5, 0.0, 0.0719], ["N", 0.6667, 0.3333, 0.0719], ["N", 0.8333, 0.6667, 0.0719], ["N", 0.8333, 0.1667, 0.0719], ["Ga", 0.0, 0.5, 0.1154], ["Ga", 0.1667, 0.8333, 0.1154], ["Ga", 0.0, 0.0, 0.1154], ["Ga", 0.1667, 0.3333, 0.1154], ["Ga", 0.3333, 0.6667, 0.1154], ["Ga", 0.3333, 0.1667, 0.1154], ["Ga", 0.5, 0.5, 0.1154], ["Ga", 0.6667, 0.8333, 0.1154], ["Ga", 0.5, 0.0, 0.1154], ["Ga", 0.6667, 0.3333, 0.1154], ["Ga", 0.8333, 0.6667, 0.1154], ["Ga", 0.8333, 0.1667, 0.1154], ["N", 0.1667, 0.6667, 0.1296], ["N", 0.3333, 1.0, 0.1296], ["N", 0.1667, 0.1667, 0.1296], ["N", 0.3333, 0.5, 0.1296], ["N", 0.5, 0.8333, 0.1296], ["N", 0.5, 0.3333, 0.1296], ["N", 0.6667, 0.6667, 0.1296], ["N", 0.8333, 1.0, 0.1296], ["N", 0.6667, 0.1667, 0.1296], ["N", 0.8333, 0.5, 0.1296], ["N", 0.0, 0.8333, 0.1296], ["N", 1.0, 0.3333, 0.1296], ["Ga", 0.1667, 0.6667, 0.1731], ["Ga", 0.3333, 1.0, 0.1731], ["Ga", 0.1667, 0.1667, 0.1731], ["Ga", 0.3333, 0.5, 0.1731], ["Ga", 0.5, 0.8333, 0.1731], ["Ga", 0.5, 0.3333, 0.1731], ["Ga", 0.6667, 0.6667, 0.1731], ["Ga", 0.8333, 1.0, 0.1731], ["Ga", 0.6667, 0.1667, 0.1731], ["Ga", 0.8333, 0.5, 0.1731], ["Ga", 0.0, 0.8333, 0.1731], ["Ga", 1.0, 0.3333, 0.1731], ["N", 0.0, 0.5, 0.1874], ["N", 0.1667, 0.8333, 0.1874], ["N", 0.0, 0.0, 0.1874], ["N", 0.1667, 0.3333, 0.1874], ["N", 0.3333, 0.6667, 0.1874], ["N", 0.3333, 0.1667, 0.1874], ["N", 0.5, 0.5, 0.1874], ["N", 0.6667, 0.8333, 0.1874], ["N", 0.5, 0.0, 0.1874], ["N", 0.6667, 0.3333, 0.1874], ["N", 0.8333, 0.6667, 0.1874], ["N", 0.8333, 0.1667, 0.1874], ["Ga", 0.0, 0.5, 0.2308], ["Ga", 0.1667, 0.8333, 0.2308], ["Ga", 0.0, 0.0, 0.2308], ["Ga", 0.1667, 0.3333, 0.2308], ["Ga", 0.3333, 0.6667, 0.2308], ["Ga", 0.3333, 0.1667, 0.2308], ["Ga", 0.5, 0.5, 0.2308], ["Ga", 0.6667, 0.8333, 0.2308], ["Ga", 0.5, 0.0, 0.2308], ["Ga", 0.6667, 0.3333, 0.2308], ["Ga", 0.8333, 0.6667, 0.2308], ["Ga", 0.8333, 0.1667, 0.2308], ["N", 0.1667, 0.6667, 0.2451], ["N", 0.3333, 1.0, 0.2451], ["N", 0.1667, 0.1667, 0.2451], ["N", 0.3333, 0.5, 0.2451], ["N", 0.5, 0.8333, 0.2451], ["N", 0.5, 0.3333, 0.2451], ["N", 0.6667, 0.6667, 0.2451], ["N", 0.8333, 1.0, 0.2451], ["N", 0.6667, 0.1667, 0.2451], ["N", 0.8333, 0.5, 0.2451], ["N", 0.0, 0.8333, 0.2451], ["N", 1.0, 0.3333, 0.2451], ["H", 0.3333, 1.0, 0.2677], ["H", 0.1667, 0.1667, 0.2677], ["H", 0.3333, 0.5, 0.2677], ["H", 0.5, 0.8333, 0.2677], ["H", 0.6667, 0.6667, 0.2677], ["H", 0.6667, 0.1667, 0.2677], ["H", 0.8333, 0.5, 0.2677], ["H", 0.0, 0.8333, 0.2677], ["H", 1.0, 0.3333, 0.2677], ["Y", 0.6035, 0.95, 0.8053], ["O", 0.1656, 0.1828, 0.9057], ["O", 0.9164, 0.2109, 0.776], ["Tm", 0.3536, 0.481, 0.6878], ["O", 0.3308, 0.5137, 0.9065], ["O", 0.8467, 0.643, 0.6655], ["O", 0.4328, 0.2865, 0.7822], ["O", 0.3436, 0.6871, 0.9581], ["O", 0.6542, 0.3205, 0.6627], ["O", 0.5053, 0.8381, 0.9057], ["Tm", 0.5321, 0.6808, 0.9319], ["Tm", 0.7455, 0.2275, 0.7524], ["O", 0.7301, 0.8493, 0.6608], ["O", 0.8097, 0.4485, 0.859], ["Tm", 0.4092, 0.4282, 0.8158], ["O", 0.6692, 0.853, 0.9588], ["Tm", 0.5113, 0.1874, 0.8117], ["Tm", 0.2615, 0.2243, 0.7519], ["O", 0.2958, 0.1299, 0.6655], ["O", 0.6578, 0.6998, 0.8941], ["O", 0.1677, 0.3335, 0.665], ["O", 0.0901, 0.2303, 0.7264], ["Tm", 0.0967, 0.9025, 0.8157], ["O", 0.1613, 0.345, 0.9591], ["Tm", 0.1424, 0.9471, 0.6955], ["Tm", 0.6588, 0.9598, 0.6866], ["O", 0.5615, 0.5816, 0.7803], ["O", 0.325, 0.0234, 0.9056], ["O", 0.1857, 0.8372, 0.782], ["Tm", 0.33, 0.8462, 0.9259], ["O", 0.5412, 0.0702, 0.7721], ["O", 0.7252, 0.373, 0.784], ["Tm", 0.9059, 0.0251, 0.7476], ["O", 0.9998, 0.3604, 0.9061], ["O", 0.0757, 0.6946, 0.8379], ["Tm", 0.7301, 0.7383, 0.8066], ["O", 0.6887, 0.8639, 0.8404], ["O", 0.4977, 0.319, 0.8447], ["Tm", 0.6071, 0.4369, 0.754], ["O", 0.3013, 0.0463, 0.831], ["Tm", 0.6688, 0.0135, 0.9309], ["O", 0.7357, 0.8904, 0.7771], ["Tm", 0.2525, 0.7025, 0.8126], ["O", 0.4316, 0.8413, 0.8356], ["Tm", 0.6417, 0.4873, 0.877], ["Y", 0.1705, 0.4063, 0.8685], ["Tm", 0.4992, 0.7229, 0.8623], ["O", 0.9679, 0.9773, 0.8354], ["O", 0.3224, 0.172, 0.9589], ["Tm", 0.3345, 0.348, 0.9335], ["O", 0.6679, 0.1453, 0.8305], ["O", 0.0623, 0.552, 0.7802], ["Tm", 0.1319, 0.9803, 0.9295], ["O", 0.4943, 0.5096, 0.96], ["O", 0.427, 0.4268, 0.7283], ["Tm", 0.0443, 0.1838, 0.8115], ["O", 0.2248, 0.3622, 0.7835], ["O", 0.7834, 0.0952, 0.7208], ["O", 0.9969, 0.4785, 0.6666], ["O", 0.3153, 0.0745, 0.7255], ["O", 0.1572, 0.7815, 0.7225], ["Tm", 0.827, 0.389, 0.934], ["Tm", 0.9945, 0.679, 0.7561], ["Tm", 0.9936, 0.1794, 0.9312], ["O", 0.1747, 0.8481, 0.9572], ["Y", 0.7997, 0.2325, 0.8677], ["O", 0.5885, 0.5896, 0.8407], ["O", 0.223, 0.2725, 0.8436], ["O", 0.4014, 0.7726, 0.7739], ["O", 0.824, 0.1403, 0.662], ["O", 0.8339, 0.0608, 0.8975], ["Tm", 0.4972, 0.1849, 0.9327], ["O", 0.5896, 0.7661, 0.7143], ["Tm", 0.0946, 0.4046, 0.7549], ["O", 0.9996, 0.0189, 0.9581], ["Tm", 0.164, 0.525, 0.9353], ["O", 0.2559, 0.5562, 0.7226], ["O", 0.7962, 0.592, 0.728], ["Tm", 0.343, 0.9173, 0.7523], ["O", 0.8318, 0.1807, 0.9588], ["Tm", 0.8094, 0.4592, 0.6923], ["O", 0.9999, 0.5084, 0.962], ["O", 0.6741, 0.1981, 0.9089], ["Tm", 0.1763, 0.6525, 0.6883], ["Tm", 0.4836, 0.174, 0.6886], ["O", 0.3401, 0.654, 0.6648], ["O", 0.5072, 0.009, 0.6683], ["Tm", 0.3148, 0.1682, 0.8689], ["Tm", 0.9941, 0.6612, 0.8834], ["O", 0.6547, 0.3343, 0.9617], ["O", 0.8935, 0.6956, 0.7956], ["O", 0.1658, 0.8168, 0.6641], ["O", 0.988, 0.3278, 0.8384], ["Y", 0.8996, 0.4848, 0.8155], ["O", 0.4971, 0.0086, 0.9572], ["O", 0.8139, 0.5433, 0.9108], ["O", 0.5378, 0.5272, 0.6656], ["O", 0.1685, 0.67, 0.9037], ["Tm", 0.9799, 0.2732, 0.6911], ["Tm", 0.7457, 0.7199, 0.6943], ["O", 0.6346, 0.2963, 0.7224], ["O", 0.0021, 0.8543, 0.893], ["O", 0.9414, 0.9006, 0.713], ["O", 0.4724, 0.327, 0.9034], ["Tm", 0.4598, 0.6474, 0.7487], ["Tm", 0.8424, 0.8963, 0.875], ["O", 0.084, 0.0571, 0.7781], ["O", 0.3133, 0.5613, 0.837], ["O", 0.9322, 0.3985, 0.7235]]}, "structure_after_r2scan": {"lattice_angstrom": [[9.567, 5.524, 0.0], [-9.567, 5.524, 0.0], [0.0, 0.0, 45.004]], "sites_fractional": [["Ga", 0.9997, 0.4946, 0.6239], ["Ga", 0.17, 0.8294, 0.624], ["Ga", 0.9974, 0.9975, 0.6155], ["Ga", 0.168, 0.3336, 0.6236], ["Ga", 0.3373, 0.6635, 0.6242], ["Ga", 0.3276, 0.16, 0.6248], ["Ga", 0.5088, 0.5014, 0.6249], ["Ga", 0.6732, 0.8294, 0.6217], ["Ga", 0.5006, 0.9994, 0.6258], ["Ga", 0.665, 0.3298, 0.622], ["Ga", 0.8348, 0.6606, 0.6246], ["Ga", 0.8323, 0.1639, 0.6216], ["N", 0.1678, 0.6619, 0.6096], ["N", 0.3348, 0.9971, 0.6098], ["N", 0.1659, 0.1654, 0.609], ["N", 0.3381, 0.4977, 0.6095], ["N", 0.5039, 0.8337, 0.6106], ["N", 0.495, 0.3281, 0.6097], ["N", 0.6724, 0.6636, 0.6082], ["N", 0.8337, 0.9995, 0.6065], ["N", 0.6643, 0.1622, 0.6087], ["N", 0.8351, 0.4962, 0.6088], ["N", 0.0018, 0.8309, 0.6097], ["N", 0.0011, 0.3309, 0.6088], ["Ga", 0.1668, 0.6654, 0.5663], ["Ga", 0.3343, 1.0, 0.5665], ["Ga", 0.1688, 0.1688, 0.5652], ["Ga", 0.3347, 0.5002, 0.5664], ["Ga", 0.5, 0.8339, 0.5666], ["Ga", 0.499, 0.3331, 0.5664], ["Ga", 0.6671, 0.6655, 0.5657], ["Ga", 0.832, 0.0002, 0.564], ["Ga", 0.6654, 0.1656, 0.5658], ["Ga", 0.8338, 0.4994, 0.5659], ["Ga", 0.0, 0.8307, 0.5654], ["Ga", 0.0005, 0.3337, 0.5658], ["N", 0.0, 0.5, 0.5515], ["N", 0.1667, 0.8333, 0.5515], ["N", 0.0, 0.0, 0.5515], ["N", 0.1667, 0.3333, 0.5515], ["N", 0.3333, 0.6667, 0.5515], ["N", 0.3333, 0.1667, 0.5515], ["N", 0.5, 0.5, 0.5515], ["N", 0.6667, 0.8333, 0.5515], ["N", 0.5, 0.0, 0.5515], ["N", 0.6667, 0.3333, 0.5515], ["N", 0.8333, 0.6667, 0.5515], ["N", 0.8333, 0.1667, 0.5515], ["Ga", 0.0, 0.5, 0.508], ["Ga", 0.1667, 0.8333, 0.508], ["Ga", 0.0, 0.0, 0.508], ["Ga", 0.1667, 0.3333, 0.508], ["Ga", 0.3333, 0.6667, 0.508], ["Ga", 0.3333, 0.1667, 0.508], ["Ga", 0.5, 0.5, 0.508], ["Ga", 0.6667, 0.8333, 0.508], ["Ga", 0.5, 0.0, 0.508], ["Ga", 0.6667, 0.3333, 0.508], ["Ga", 0.8333, 0.6667, 0.508], ["Ga", 0.8333, 0.1667, 0.508], ["N", 0.1667, 0.6667, 0.4938], ["N", 0.3333, 1.0, 0.4938], ["N", 0.1667, 0.1667, 0.4938], ["N", 0.3333, 0.5, 0.4938], ["N", 0.5, 0.8333, 0.4938], ["N", 0.5, 0.3333, 0.4938], ["N", 0.6667, 0.6667, 0.4938], ["N", 0.8333, 1.0, 0.4938], ["N", 0.6667, 0.1667, 0.4938], ["N", 0.8333, 0.5, 0.4938], ["N", 0.0, 0.8333, 0.4938], ["N", 1.0, 0.3333, 0.4938], ["Ga", 0.1667, 0.6667, 0.4503], ["Ga", 0.3333, 1.0, 0.4503], ["Ga", 0.1667, 0.1667, 0.4503], ["Ga", 0.3333, 0.5, 0.4503], ["Ga", 0.5, 0.8333, 0.4503], ["Ga", 0.5, 0.3333, 0.4503], ["Ga", 0.6667, 0.6667, 0.4503], ["Ga", 0.8333, 1.0, 0.4503], ["Ga", 0.6667, 0.1667, 0.4503], ["Ga", 0.8333, 0.5, 0.4503], ["Ga", 0.0, 0.8333, 0.4503], ["Ga", 1.0, 0.3333, 0.4503], ["N", 0.0, 0.5, 0.4361], ["N", 0.1667, 0.8333, 0.4361], ["N", 0.0, 0.0, 0.4361], ["N", 0.1667, 0.3333, 0.4361], ["N", 0.3333, 0.6667, 0.4361], ["N", 0.3333, 0.1667, 0.4361], ["N", 0.5, 0.5, 0.4361], ["N", 0.6667, 0.8333, 0.4361], ["N", 0.5, 0.0, 0.4361], ["N", 0.6667, 0.3333, 0.4361], ["N", 0.8333, 0.6667, 0.4361], ["N", 0.8333, 0.1667, 0.4361], ["Ga", 0.0, 0.5, 0.3926], ["Ga", 0.1667, 0.8333, 0.3926], ["Ga", 0.0, 0.0, 0.3926], ["Ga", 0.1667, 0.3333, 0.3926], ["Ga", 0.3333, 0.6667, 0.3926], ["Ga", 0.3333, 0.1667, 0.3926], ["Ga", 0.5, 0.5, 0.3926], ["Ga", 0.6667, 0.8333, 0.3926], ["Ga", 0.5, 0.0, 0.3926], ["Ga", 0.6667, 0.3333, 0.3926], ["Ga", 0.8333, 0.6667, 0.3926], ["Ga", 0.8333, 0.1667, 0.3926], ["N", 0.1667, 0.6667, 0.3784], ["N", 0.3333, 1.0, 0.3784], ["N", 0.1667, 0.1667, 0.3784], ["N", 0.3333, 0.5, 0.3784], ["N", 0.5, 0.8333, 0.3784], ["N", 0.5, 0.3333, 0.3784], ["N", 0.6667, 0.6667, 0.3784], ["N", 0.8333, 1.0, 0.3784], ["N", 0.6667, 0.1667, 0.3784], ["N", 0.8333, 0.5, 0.3784], ["N", 0.0, 0.8333, 0.3784], ["N", 1.0, 0.3333, 0.3784], ["H", 0.3333, 1.0, 0.3557], ["H", 0.1667, 0.1667, 0.3557], ["H", 0.3333, 0.5, 0.3557], ["H", 0.5, 0.8333, 0.3557], ["H", 0.6667, 0.6667, 0.3557], ["H", 0.6667, 0.1667, 0.3557], ["H", 0.8333, 0.5, 0.3557], ["H", 0.0, 0.8333, 0.3557], ["H", 1.0, 0.3333, 0.3557], ["Ga", 0.0016, 0.5043, 0.0021], ["Ga", 0.1689, 0.8356, 0.9977], ["Ga", 0.998, 0.0056, 0.9986], ["Ga", 0.1653, 0.3369, 0.0009], ["Ga", 0.337, 0.6736, 0.9993], ["Ga", 0.3303, 0.1681, 0.0], ["Ga", 0.4988, 0.5016, 0.0003], ["Ga", 0.6689, 0.841, 0.9994], ["Ga", 0.499, 0.0029, 0.9989], ["Ga", 0.6619, 0.3338, 0.0016], ["Ga", 0.8334, 0.6693, 0.0071], ["Ga", 0.8327, 0.1715, 0.9999], ["N", 0.1695, 0.6723, 0.0144], ["N", 0.3328, 0.0022, 0.0138], ["N", 0.1648, 0.1692, 0.0144], ["N", 0.3329, 0.5047, 0.0143], ["N", 0.5017, 0.8385, 0.0142], ["N", 0.4964, 0.3353, 0.0151], ["N", 0.6666, 0.6712, 0.0141], ["N", 0.834, 0.0048, 0.0143], ["N", 0.665, 0.1677, 0.0146], ["N", 0.8318, 0.5017, 0.0153], ["N", 0.0017, 0.838, 0.0132], ["N", 0.999, 0.3357, 0.0151], ["Ga", 0.1681, 0.6683, 0.0574], ["Ga", 0.3339, 0.0004, 0.057], ["Ga", 0.1667, 0.1672, 0.0574], ["Ga", 0.3328, 0.5008, 0.0574], ["Ga", 0.4999, 0.8343, 0.0573], ["Ga", 0.4988, 0.3331, 0.0578], ["Ga", 0.6648, 0.6674, 0.0582], ["Ga", 0.8336, 0.0009, 0.0573], ["Ga", 0.6662, 0.1656, 0.0575], ["Ga", 0.833, 0.4987, 0.0588], ["Ga", 0.0028, 0.8363, 0.0577], ["Ga", 0.9998, 0.3328, 0.0579], ["N", 0.0, 0.5, 0.0719], ["N", 0.1667, 0.8333, 0.0719], ["N", 0.0, 0.0, 0.0719], ["N", 0.1667, 0.3333, 0.0719], ["N", 0.3333, 0.6667, 0.0719], ["N", 0.3333, 0.1667, 0.0719], ["N", 0.5, 0.5, 0.0719], ["N", 0.6667, 0.8333, 0.0719], ["N", 0.5, 0.0, 0.0719], ["N", 0.6667, 0.3333, 0.0719], ["N", 0.8333, 0.6667, 0.0719], ["N", 0.8333, 0.1667, 0.0719], ["Ga", 0.0, 0.5, 0.1154], ["Ga", 0.1667, 0.8333, 0.1154], ["Ga", 0.0, 0.0, 0.1154], ["Ga", 0.1667, 0.3333, 0.1154], ["Ga", 0.3333, 0.6667, 0.1154], ["Ga", 0.3333, 0.1667, 0.1154], ["Ga", 0.5, 0.5, 0.1154], ["Ga", 0.6667, 0.8333, 0.1154], ["Ga", 0.5, 0.0, 0.1154], ["Ga", 0.6667, 0.3333, 0.1154], ["Ga", 0.8333, 0.6667, 0.1154], ["Ga", 0.8333, 0.1667, 0.1154], ["N", 0.1667, 0.6667, 0.1296], ["N", 0.3333, 1.0, 0.1296], ["N", 0.1667, 0.1667, 0.1296], ["N", 0.3333, 0.5, 0.1296], ["N", 0.5, 0.8333, 0.1296], ["N", 0.5, 0.3333, 0.1296], ["N", 0.6667, 0.6667, 0.1296], ["N", 0.8333, 1.0, 0.1296], ["N", 0.6667, 0.1667, 0.1296], ["N", 0.8333, 0.5, 0.1296], ["N", 0.0, 0.8333, 0.1296], ["N", 1.0, 0.3333, 0.1296], ["Ga", 0.1667, 0.6667, 0.1731], ["Ga", 0.3333, 1.0, 0.1731], ["Ga", 0.1667, 0.1667, 0.1731], ["Ga", 0.3333, 0.5, 0.1731], ["Ga", 0.5, 0.8333, 0.1731], ["Ga", 0.5, 0.3333, 0.1731], ["Ga", 0.6667, 0.6667, 0.1731], ["Ga", 0.8333, 1.0, 0.1731], ["Ga", 0.6667, 0.1667, 0.1731], ["Ga", 0.8333, 0.5, 0.1731], ["Ga", 0.0, 0.8333, 0.1731], ["Ga", 1.0, 0.3333, 0.1731], ["N", 0.0, 0.5, 0.1874], ["N", 0.1667, 0.8333, 0.1874], ["N", 0.0, 0.0, 0.1874], ["N", 0.1667, 0.3333, 0.1874], ["N", 0.3333, 0.6667, 0.1874], ["N", 0.3333, 0.1667, 0.1874], ["N", 0.5, 0.5, 0.1874], ["N", 0.6667, 0.8333, 0.1874], ["N", 0.5, 0.0, 0.1874], ["N", 0.6667, 0.3333, 0.1874], ["N", 0.8333, 0.6667, 0.1874], ["N", 0.8333, 0.1667, 0.1874], ["Ga", 0.0, 0.5, 0.2308], ["Ga", 0.1667, 0.8333, 0.2308], ["Ga", 0.0, 0.0, 0.2308], ["Ga", 0.1667, 0.3333, 0.2308], ["Ga", 0.3333, 0.6667, 0.2308], ["Ga", 0.3333, 0.1667, 0.2308], ["Ga", 0.5, 0.5, 0.2308], ["Ga", 0.6667, 0.8333, 0.2308], ["Ga", 0.5, 0.0, 0.2308], ["Ga", 0.6667, 0.3333, 0.2308], ["Ga", 0.8333, 0.6667, 0.2308], ["Ga", 0.8333, 0.1667, 0.2308], ["N", 0.1667, 0.6667, 0.2451], ["N", 0.3333, 1.0, 0.2451], ["N", 0.1667, 0.1667, 0.2451], ["N", 0.3333, 0.5, 0.2451], ["N", 0.5, 0.8333, 0.2451], ["N", 0.5, 0.3333, 0.2451], ["N", 0.6667, 0.6667, 0.2451], ["N", 0.8333, 1.0, 0.2451], ["N", 0.6667, 0.1667, 0.2451], ["N", 0.8333, 0.5, 0.2451], ["N", 0.0, 0.8333, 0.2451], ["N", 1.0, 0.3333, 0.2451], ["H", 0.3333, 1.0, 0.2677], ["H", 0.1667, 0.1667, 0.2677], ["H", 0.3333, 0.5, 0.2677], ["H", 0.5, 0.8333, 0.2677], ["H", 0.6667, 0.6667, 0.2677], ["H", 0.6667, 0.1667, 0.2677], ["H", 0.8333, 0.5, 0.2677], ["H", 0.0, 0.8333, 0.2677], ["H", 1.0, 0.3333, 0.2677], ["Y", 0.6175, 0.9632, 0.8036], ["O", 0.1652, 0.1778, 0.9065], ["O", 0.9267, 0.2223, 0.7763], ["Tm", 0.3531, 0.4789, 0.6881], ["O", 0.3322, 0.5129, 0.9074], ["O", 0.8475, 0.6467, 0.6647], ["O", 0.4493, 0.293, 0.7825], ["O", 0.345, 0.6881, 0.9581], ["O", 0.6551, 0.3236, 0.6621], ["O", 0.5069, 0.8383, 0.9056], ["Tm", 0.5351, 0.6797, 0.9311], ["Tm", 0.7559, 0.2385, 0.7522], ["O", 0.7285, 0.8522, 0.6602], ["O", 0.8153, 0.4465, 0.8588], ["Tm", 0.4195, 0.4344, 0.8159], ["O", 0.6683, 0.8509, 0.9591], ["Tm", 0.4986, 0.1741, 0.8129], ["Tm", 0.2742, 0.2308, 0.7517], ["O", 0.2961, 0.129, 0.6652], ["O", 0.6636, 0.7055, 0.8934], ["O", 0.1674, 0.3338, 0.6644], ["O", 0.1022, 0.2394, 0.7263], ["Tm", 0.0966, 0.9116, 0.8122], ["O", 0.1619, 0.3442, 0.9594], ["Tm", 0.1435, 0.9453, 0.6958], ["Tm", 0.664, 0.9668, 0.6868], ["O", 0.5704, 0.5869, 0.7799], ["O", 0.3241, 0.0221, 0.9058], ["O", 0.1995, 0.8425, 0.7823], ["Tm", 0.3298, 0.8446, 0.9254], ["O", 0.5495, 0.0813, 0.7712], ["O", 0.7805, 0.4213, 0.7773], ["Tm", 0.9163, 0.0338, 0.7471], ["O", 0.9999, 0.361, 0.9063], ["O", 0.0735, 0.6797, 0.8369], ["Tm", 0.7371, 0.7467, 0.8056], ["O", 0.7006, 0.8763, 0.8393], ["O", 0.4995, 0.3183, 0.8445], ["Tm", 0.6193, 0.4468, 0.7534], ["O", 0.2979, 0.0459, 0.832], ["Tm", 0.6696, 0.0122, 0.9311], ["O", 0.7425, 0.8987, 0.7757], ["Tm", 0.2617, 0.7151, 0.8126], ["O", 0.4476, 0.861, 0.8347], ["Tm", 0.6455, 0.4873, 0.8762], ["Y", 0.1794, 0.4225, 0.8685], ["Tm", 0.5101, 0.7359, 0.8613], ["O", 0.9805, 0.9913, 0.8357], ["O", 0.3236, 0.1708, 0.9591], ["Tm", 0.3357, 0.3468, 0.9337], ["O", 0.688, 0.1705, 0.827], ["O", 0.0839, 0.5564, 0.7823], ["Tm", 0.1298, 0.9763, 0.9293], ["O", 0.4956, 0.51, 0.9602], ["O", 0.4352, 0.4301, 0.7282], ["Tm", 0.0561, 0.1932, 0.812], ["O", 0.2361, 0.3652, 0.7837], ["O", 0.7975, 0.1094, 0.7202], ["O", 0.9956, 0.4766, 0.6656], ["O", 0.3196, 0.0769, 0.7252], ["O", 0.1534, 0.78, 0.7231], ["Tm", 0.8281, 0.3896, 0.9336], ["Tm", 0.9886, 0.6588, 0.7574], ["Tm", 0.9954, 0.1803, 0.9309], ["O", 0.1746, 0.8455, 0.9573], ["Y", 0.8002, 0.228, 0.8682], ["O", 0.5983, 0.5974, 0.8402], ["O", 0.232, 0.2864, 0.8445], ["O", 0.4169, 0.7844, 0.7738], ["O", 0.827, 0.1435, 0.6615], ["O", 0.8342, 0.0607, 0.8975], ["Tm", 0.4977, 0.1838, 0.9322], ["O", 0.5986, 0.7759, 0.7142], ["Tm", 0.1094, 0.4125, 0.755], ["O", 0.9991, 0.0178, 0.9581], ["Tm", 0.1653, 0.5243, 0.9357], ["O", 0.2688, 0.5656, 0.723], ["O", 0.8004, 0.5999, 0.7262], ["Tm", 0.3489, 0.917, 0.751], ["O", 0.8327, 0.1794, 0.959], ["Tm", 0.8124, 0.464, 0.6915], ["O", 0.9998, 0.508, 0.9622], ["O", 0.6748, 0.1964, 0.9088], ["Tm", 0.1722, 0.6475, 0.6895], ["Tm", 0.4855, 0.1787, 0.6887], ["O", 0.3354, 0.6505, 0.6647], ["O", 0.5087, 0.0118, 0.6683], ["Tm", 0.3116, 0.1701, 0.8694], ["Tm", 0.9956, 0.6572, 0.8819], ["O", 0.6554, 0.3326, 0.9617], ["O", 0.9101, 0.7296, 0.792], ["O", 0.1671, 0.8141, 0.6642], ["O", 0.9926, 0.3251, 0.8396], ["Y", 0.9129, 0.4582, 0.8164], ["O", 0.4969, 0.0071, 0.9571], ["O", 0.8144, 0.543, 0.9102], ["O", 0.5353, 0.5273, 0.665], ["O", 0.1708, 0.666, 0.9027], ["Tm", 0.9821, 0.2761, 0.6911], ["Tm", 0.752, 0.7277, 0.6942], ["O", 0.6431, 0.3026, 0.7216], ["O", 0.0047, 0.8517, 0.8923], ["O", 0.9437, 0.9138, 0.7105], ["O", 0.4739, 0.3275, 0.9032], ["Tm", 0.4709, 0.6566, 0.7487], ["Tm", 0.8499, 0.9002, 0.8747], ["O", 0.0933, 0.0652, 0.7777], ["O", 0.3238, 0.5739, 0.8372], ["O", 0.9508, 0.4189, 0.723]]}, "definitions": "The barrier for holes is the channel's valence edge less the insulator's, and that for electrons is the insulator's conduction edge less the channel's. By our own rule, the glass's valence edge passes over one filled level for every 20 anions, which in oxides usually puts it 0.2 to 0.7 eV under the highest, and with nitrogen can put it further. Its conduction edge passes over up to as many empty levels that are spread over fewer than ten atoms.", "run_times": ["r²SCAN and HSE06 on the channel's crystal in our DFT code (4 atoms): 11 s on 16 vCPUs (Intel Xeon).", "melt, quench and vibrations of the glass with PET-MAD, 6 runs (100 atoms): 1,523 to 2,449 s each on 4 vCPUs (AMD EPYC).", "r²SCAN relaxation of the glass in our DFT code, 6 runs (100 atoms): 182 to 982 s each on 16 vCPUs (AMD EPYC, Intel Xeon).", "levels of the glass in our DFT code, once with HSE06 and twice with dielectric-dependent PBE0, 6 runs (100 atoms): 306 to 554 s each on 16 vCPUs (AMD EPYC, Intel Xeon).", "melt and quench of the insulator on the channel with PET-MAD, 10 runs (277 atoms): 786 to 2,407 s each on 16 vCPUs (AMD EPYC, Intel Xeon).", "r²SCAN relaxation of the stack in our DFT code, 10 runs (367 atoms): 420 to 1,184 s each on 16 vCPUs (AMD EPYC, Intel Xeon)."]}